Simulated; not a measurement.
{"formula": "CN5S5O3F", "space_group": "P-1", "property": "electric field gradients and quadrupole couplings", "method": {"name": "r²SCAN+rVV10", "program": "dft", "known_error": "In our tests on 74 crystals, 83 quadrupole couplings of various elements lay typically 10% from the measured ones, and within 25% four times in five, though small ones can be far off."}, "notes": ["The gradients are for atoms at rest. Vzz is the tensor's principal value of largest size. A coupling is the size of eQVzz/h, for the isotope's tabulated quadrupole moment Q (Stone, IAEA, INDC(NDS)-0833, 2021). A site's number counts its element's sites in the structure's order."], "caution": "Some of these results are doubtful; see the notes after them.", "values": {"sites": {"C": {"Vzz_1e21_V_per_m2": -2.48, "asymmetry": 0.85}, "N1": {"Vzz_1e21_V_per_m2": -7.37, "asymmetry": 0.28, "Vzz_axis": "at 70° to its shortest bond (to S)", "isotope": "14N", "quadrupole_coupling_size_MHz": 3.64, "highest_NQR_line_MHz": 2.99}, "N2": {"Vzz_1e21_V_per_m2": -10.5, "asymmetry": 0.16, "Vzz_axis": "at 81° to its shortest bond (to C)", "isotope": "14N", "quadrupole_coupling_size_MHz": 5.19, "highest_NQR_line_MHz": 4.1}, "N3": {"Vzz_1e21_V_per_m2": 8.06, "asymmetry": 0.04, "Vzz_axis": "at 39° to its shortest bond (to C)", "isotope": "14N", "quadrupole_coupling_size_MHz": 3.98, "highest_NQR_line_MHz": 3.03}, "N4": {"Vzz_1e21_V_per_m2": 7.07, "asymmetry": 0.96, "Vzz_axis": "at 20° to its shortest bond (to S)", "isotope": "14N", "quadrupole_coupling_size_MHz": 3.5, "highest_NQR_line_MHz": 3.46}, "N5": {"Vzz_1e21_V_per_m2": -7.19, "asymmetry": 0.28, "Vzz_axis": "at 69° to its shortest bond (to S)", "isotope": "14N", "quadrupole_coupling_size_MHz": 3.56, "highest_NQR_line_MHz": 2.92}, "S1": {"Vzz_1e21_V_per_m2": 23.6, "asymmetry": 1.0, "isotope": "33S", "quadrupole_coupling_size_MHz": 39.6, "highest_NQR_line_MHz": 22.9}, "S2": {"Vzz_1e21_V_per_m2": 17.3, "asymmetry": 0.37, "isotope": "33S", "quadrupole_coupling_size_MHz": 29.1, "highest_NQR_line_MHz": 14.9}, "S3": {"Vzz_1e21_V_per_m2": 22.9, "asymmetry": 0.96, "isotope": "33S", "quadrupole_coupling_size_MHz": 38.5, "highest_NQR_line_MHz": 22.0}, "S4": {"Vzz_1e21_V_per_m2": 10.3, "asymmetry": 0.23, "isotope": "33S", "quadrupole_coupling_size_MHz": 17.2, "highest_NQR_line_MHz": 8.7}, "S5": {"Vzz_1e21_V_per_m2": 17.9, "asymmetry": 0.37, "isotope": "33S", "quadrupole_coupling_size_MHz": 30.0, "highest_NQR_line_MHz": 15.3}, "O1": {"Vzz_1e21_V_per_m2": -12.6, "asymmetry": 0.36, "isotope": "17O", "quadrupole_coupling_size_MHz": 7.82, "highest_NQR_line_MHz": 2.29}, "O2": {"Vzz_1e21_V_per_m2": 12.0, "asymmetry": 0.18, "isotope": "17O", "quadrupole_coupling_size_MHz": 7.43, "highest_NQR_line_MHz": 2.21}, "O3": {"Vzz_1e21_V_per_m2": 12.2, "asymmetry": 0.23, "isotope": "17O", "quadrupole_coupling_size_MHz": 7.56, "highest_NQR_line_MHz": 2.24}, "F": {"Vzz_1e21_V_per_m2": 23.2, "asymmetry": 0.07}}}, "structure": {"cell": {"a": 7.045, "b": 7.932, "c": 8.397, "alpha": 95.8, "beta": 94.7, "gamma": 105.35}, "sites": [["C", "2i", 0.1082, 0.0224, 0.1914], ["N", "2i", 0.0335, 0.353, 0.6638], ["N", "2i", 0.0821, 0.8457, 0.1087], ["N", "2i", 0.2883, 0.1253, 0.1762], ["N", "2i", 0.348, 0.8299, 0.4221], ["N", "2i", 0.4397, 0.7932, 0.1161], ["S", "2i", 0.0975, 0.3212, 0.8412], ["S", "2i", 0.1468, 0.7108, 0.4672], ["S", "2i", 0.2506, 0.7893, -0.0013], ["S", "2i", 0.3447, 0.3262, 0.2444], ["S", "2i", 0.5077, 0.8272, 0.2998], ["O", "2i", 0.0287, 0.9527, 0.7387], ["O", "2i", 0.2074, 0.4205, 0.1926], ["O", "2i", 0.4488, 0.5977, 0.7635], ["F", "2i", 0.3251, 0.3264, 0.4324]], "relaxed_in": "r²SCAN+rVV10", "starting_structure": "a measured one from the Crystallography Open Database"}, "ground_state": {"method": "r²SCAN+rVV10", "program": "dft", "energy_above_hull_meV_per_atom": 366, "magnetic_order": "none"}, "notes_on_the_results": {"notes": ["By Löwdin's projections, N1's p orbital along the axis of Vzz holds 1.61 electrons, and the two across it 1.24 each on average; N2's p orbital along the axis of Vzz holds 1.70 electrons, and the two across it 1.19 each on average; N3's p orbital along the axis of Vzz holds 1.14 electrons, and the two across it 1.55 each on average. These counts move charge from anions to cations, so they compare only between sites with like neighbours, and to about 0.03 electron. In our tests such counts followed large changes of a gradient, but not always those of about 10%.", "Where the asymmetry is near 1, Vzz's sign and axis say little.", "The remaining notes are on the crystal's structure and ground state.", "In our tests on crystals of molecules, so narrow a gap in r²SCAN+rVV10 was typically 25 to 40% narrower than HSE06's, which may itself be too narrow."]}, "run_times": {"this_property": ["r²SCAN+rVV10 single point with electric field gradients (30 atoms, 96 k-points): 27 s on 16 vCPUs (Intel Xeon).", "r²SCAN+rVV10 single point (30 atoms, 96 k-points): 75 s on 16 vCPUs (Intel Xeon).", "Together these used 27 vCPU-minutes."]}}